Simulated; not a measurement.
{"step": "HI* → H* + I*", "face": "TiSi(210)", "about": "Part of a network of reactions for the thermal atomic layer deposition of TiSi on itself. The slab was cut from the crystal at rev-vdW-DF2's lattice (a = 6.520, b = 3.632, c = 4.994 Å), and is 8.2 Å thick, with its lowest 56% of atoms held and Si outermost. In rev-vdW-DF2 it had the lowest surface energy of 38 endings of 9 low-index faces that aren't polar, each in its smallest cell, at chemical potentials midway between those of the film's equilibria with its two neighbouring solids. In rev-vdW-DF2's tests of this slab with Cl, CO and an adatom, a finer k-mesh than the energies' moved an energy of adsorption by up to 0.005 eV (0.3%), a wider cell (where the site was the same) by 0.006 eV (0.4%), and more held layers by 0.03 eV (1.6%), where the percentages are of those energies' mean size.", "method": "Plane-wave PAW DFT in our DFT code. rev-vdW-DF2 made the structures and vibrations, from starts that learned potentials proposed, and r²SCAN+rVV10, optB88-vdW and RPBE are single points on those structures. optB88-vdW is close kin to rev-vdW-DF2, so their agreement shows little, and RPBE has no dispersion, so it binds large fragments too weakly. A star marks what is adsorbed. Each fragment is alone in its cell on a clean face, where a film that grows is crowded and rough. Energies are electronic, with no zero-point energy unless they say so. The slab is Ti32Si32, with its lowest 36 atoms held, in a cell of 0.97 nm² by 25 Å, with a dipole correction. Its k-mesh is 2×2 shifted for structures and 3×3 shifted for energies, which are extrapolated from a Gaussian smearing of 0.2 eV. Each energy had a search for lower electronic states. rev-vdW-DF2's also tested for a magnet, and the other methods have spin only where it found one. Wavenumbers are with the slab held still, so by the reduced mass the stretch of a bond to one of its atoms is too low, by up to about half where that atom is much the lighter. Reactants and products are each at their lowest found, and apart, from runs that aren't among those timed here. Free molecules and solids were relaxed in rev-vdW-DF2 too, in cells and meshes of their own, and each method has one cutoff for them and the slab. Atoms count as bonded within 1.22 times the sum of their covalent radii plus 0.1 Å, and hollows of different stacking aren't told apart.", "search": "The learned potential PET-MAD began 18 scans and 40 guesses with the bonds half made, and refined the lowest, which it also tried at 24 other places. Another learned potential climbed from 32 copies of the lowest tops. DFT tried 3 of the lowest paths, and a lower one may exist. Moves between sites and conformers are taken to be faster than the step. One calculator jumped between all these structures, which is the likely cause of any warning on its trajectory's energy.", "known_errors": ["Against 15 barriers of small molecules on Ru, Rh, Ir and NiAl, derived from measurements (three are those of functionals that match molecular beams, one of them RPBE), the mean absolute error was 0.41 eV (46% of the mean size) in rev-vdW-DF2, 0.50 (55%) in r²SCAN+rVV10, 0.35 (39%) in optB88-vdW and 0.16 (18%) in RPBE. On average rev-vdW-DF2 put the 7 from the gas 0.56 eV (77%) too low, the 5 splittings on the surface 0.29 eV (31%) too low and the 3 recombinations 0.28 eV (22%) too high. In rev-vdW-DF2, 29 differences between them of over 0.2 eV (0.87 on average) were 58% off, and 86% had the right sign. So rev-vdW-DF2 missed our pass mark (0.2 eV and 25%, with differences under 50% off and 85% right in sign). RPBE met it. Trends between faces are barely tested. No measured case had a halogen, a precursor or a large ligand, or was on Mo or a silicide.", "A random 162 steps were searched again on PET-MAD alone, about three times as hard and from another seed. In rev-vdW-DF2 its top was over 0.1 eV lower (about 14% of a typical barrier) in 24, and that much higher in 11. Only 10 of the lower ones were converged saddles that lead to the products, and those were at most 0.5 eV lower.", "As a test of the program alone, VASP made r²SCAN+rVV10 single points on the same structures for 1099 steps of smaller fragments without spin. Its barriers differed from our DFT code's by a mean 0.004 eV (0.6% of their mean size), and by at most 0.03."], "outcome": "The top is a saddle that was converged on DFT's forces, with a negative curvature along its mode. DFT relaxations from its two sides gave the structures before and after it. Those could stop at 0.05 eV/Å, so either may be a shelf and no true minimum. The saddle's mode hardly changes the reacting I–H distance, so it's mainly another motion, such as a turn, a slide or an approach to the slab.", "top_above_the_reactants_eV": {"rev-vdW-DF2": 0.14, "r²SCAN+rVV10": 0.14, "optB88-vdW": 0.14, "RPBE": 0.14, "range": "0.00 eV, 0% of their mean size (0.00 eV without RPBE)"}, "top_above_the_free_molecule_eV": {"rev-vdW-DF2": -0.53, "r²SCAN+rVV10": -0.54, "optB88-vdW": -0.55, "RPBE": -0.06, "range": "0.49 eV, 117% of their mean size (0.02 eV without RPBE)", "signs": "agree"}, "reaction_energy_eV": {"rev-vdW-DF2": -1.16, "r²SCAN+rVV10": -1.19, "optB88-vdW": -1.14, "RPBE": -0.94, "range": "0.25 eV, 23% of their mean size (0.05 eV without RPBE)", "signs": "agree"}, "rates": {"about": "By transition-state theory, at kT/h over the highest in free energy of the top and the two sides, with no tunnelling, diffusion or count of equivalent paths. Where two fragments meet, a constant is per site, and is to be multiplied by both coverages. The adsorbate's atoms vibrate harmonically on a rigid slab, with imaginary modes and those under 50 cm⁻¹ raised to that, which understates the entropy of what is loosely bound.", "°C": [200, 300, 400], "forward": {"rev-vdW-DF2_zero_point_change_to_the_top_eV": -0.04, "rev-vdW-DF2_prefactor_over_the_top_at_300_°C_per_s": "9.9e+12", "log10_rate_constant_per_s": {"rev-vdW-DF2": [11.9, 12.1, 12.3], "r²SCAN+rVV10": [11.9, 12.1, 12.3], "optB88-vdW": [11.9, 12.1, 12.3], "RPBE": [11.9, 12.1, 12.3], "range": [0.0, 0.0, 0.0], "range_without_RPBE": [0.0, 0.0, 0.0]}}, "backward": {"rev-vdW-DF2_zero_point_change_to_the_top_eV": -0.05, "rev-vdW-DF2_prefactor_over_the_top_at_300_°C_per_s": "2.9e+13", "log10_rate_constant_per_s": {"rev-vdW-DF2": [0.0, 2.5, 4.2], "r²SCAN+rVV10": [-0.3, 2.2, 3.9], "optB88-vdW": [0.2, 2.6, 4.3], "RPBE": [2.4, 4.4, 5.8], "range": [2.7, 2.2, 1.9], "range_without_RPBE": [0.5, 0.4, 0.4]}}, "from_the_gas": {"about": "Of an ideal gas that is trapped at every collision, and then either leaves or takes this step, on 15 sites a nm².", "collisions_per_site_and_s_at_10_Pa": [7100.0, 6500.0, 6000.0], "log10_chance_per_collision": {"rev-vdW-DF2": [0.0, 0.0, 0.0], "r²SCAN+rVV10": [0.0, 0.0, 0.0], "optB88-vdW": [0.0, 0.0, 0.0], "RPBE": [-1.5, -1.5, -1.4], "range": [1.5, 1.5, 1.4], "range_without_RPBE": [0.0, 0.0, 0.0]}}}, "in_rev-vdW-DF2": {"apart": {"HI*": "I to 1 Ti", "H*": "H to 1 Si and 2 Ti", "I*": "I to 2 Ti"}, "along_the_path": {"before": {"eV_against_the_top_on_the_structures_mesh": -0.12, "parting_I1–H2_Å": 1.66, "bonded": "I to 1 Ti"}, "top": {"eV_against_the_top_on_the_structures_mesh": 0.0, "parting_I1–H2_Å": 1.68, "bonded": "I to 1 Ti"}, "after": {"eV_against_the_top_on_the_structures_mesh": -1.24, "parting_I1–H2_Å": 3.3, "bonded": "I to 1 Si and 2 Ti; H to 1 Si and 2 Ti"}}, "at_the_top": {"bonds_to_the_slab_Å": {"I1–Ti(s)": [2.99]}, "own_bonds_Å": {"I1–H2": 1.68}, "bader_charge_e": -0.04, "bader_charges_e": {"I1": -0.02, "H2": -0.02}, "work_function_eV": {"clean": 4.59, "with_it": 4.28}, "d_band_centre_of_the_bonded_atoms_when_clean_eV": 0.99, "largest_move_of_a_slab_atom_Å": 0.1, "wavenumbers_cm-1": "430i 22 40 64 242 1749", "structure_Å": "I1 0.00 0.00 2.66; H2 -1.60 -0.20 2.21; Ti(s) 0.12 0.23 -0.32"}}, "notes": ["No barrier was sought between the gas and its adsorbed state."], "run_times": ["a search for a fragment's poses with the learned potential PET-MAD (66 atoms): 101 s on 16 vCPUs (AMD EPYC).", "a search for a step's saddles with the learned potential PET-MAD (66 atoms): 628 s on 16 vCPUs (Intel Xeon).", "rev-vdW-DF2 search for a saddle and its ends in our DFT code, with the learned potential PET-MAD choosing the steps, 2 runs (66 atoms): 515 to 667 s each on 16 vCPUs (AMD EPYC, Intel Xeon).", "rev-vdW-DF2 relaxation of a slab in our DFT code (64 atoms): 52 s on 16 vCPUs (Intel Xeon).", "rev-vdW-DF2 single point on a slab in our DFT code, with a search for lower electronic states, 3 runs (64 to 66 atoms): 60 to 227 s each on 16 vCPUs (AMD EPYC, Intel Xeon).", "r²SCAN+rVV10 single point on a slab in our DFT code, with a search for lower electronic states, 2 runs (64 to 66 atoms): 92 to 346 s each on 16 vCPUs (AMD EPYC, Intel Xeon).", "optB88-vdW single point on a slab in our DFT code, with a search for lower electronic states, 2 runs (64 to 66 atoms): 72 to 120 s each on 16 vCPUs (Intel Xeon).", "RPBE single point on a slab in our DFT code, with a search for lower electronic states, 2 runs (64 to 66 atoms): 22 to 32 s each on 16 vCPUs (AMD EPYC, Intel Xeon).", "searches for saddles and their ends with a learned potential, and not DFT (66 atoms): 26 s on one shared H100.", "rev-vdW-DF2 force constants of an adsorbate by finite differences in our DFT code (66 atoms): 150 s on 16 vCPUs (AMD EPYC)."]}